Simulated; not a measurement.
{"material": "amorphous Ga₂O₃", "defect": "I in place of O", "method": "These results are calculated by density functional theory, in the hybrid HSE06 unless a key names another functional. The film is modelled by 6 periodic cells, with no surface, which were chosen from 8 for a low energy and a wide gap. First the learned potential PET-MAD-S 1.6 quenched them from the melt at about 50 K/ps, with springs to keep hot anions from pairing. r²SCAN then aged each by keeping whichever of over 100 local disturbances lowered it, and r²SCAN+rVV10 relaxed it to zero stress. Plain r²SCAN then relaxed its atoms once more. Each site is a random O atom of a cell. The film only relaxes about the defect, and isn't melted or annealed with it, so an impurity that was there during growth may be bonded otherwise. Our plane-wave PAW DFT code relaxed each charge at fixed volume and spin, first in r²SCAN (500 eV) from distorted starts and from the neighbouring charges' structures, and then in HSE06 (450 eV) from the best of those, at the k-point (¼, ¼, ¼), with Γ too for the band edges. Spin–orbit coupling and zero-point motion are left out. Charged cells have Kumagai and Oba's correction, and vertical levels that of Gake et al., both in our own code, with the film's dielectric constants from perturbation theory in r²SCAN, at Γ in one to three of its cells.", "known_error": "In our tests, mostly on vacancies, H and main-group guests in oxides and nitrides, a site's thermodynamic level in HSE06 moved by 0.05 eV in VASP at the same structures (root mean square), by 0.2 in a cell four times as large, and by 0.2 with 60% more starts, which moved a mean of six sites by 0.1. Most hardly moved, and a few by 1 eV or more. Those starts moved HSE06's vertical levels by 0.4 eV, and formation energies in both HSE06 and r²SCAN by 0.2, apart from two sites in Si₃N₄. Where we compared them, HSE06's gaps of such cells lay from about 1.5 eV under measured ones (SiO₂ and AlN) to about 1 over (Nb₂O₅), so whether a level near an edge is in a real film's gap isn't settled.", "check_against_measurements": "In HSE06, eleven vertical levels in amorphous oxides were 0.9 eV from measured absorption, photoemission and detrapping energies (root mean square), which misses our bar of 0.6, though an absorption also has the attraction that these leave out. The error in a change was 1.2 eV, against 2.1 for predicting none. HSE06's thermodynamic levels in two silicate glasses failed against redox potentials in melts: under 80% of pairs were in order, and changes were worse than predicting none. A melt compensates each charge and these cells don't, and the errors follow the defect's charge, by about 1 eV for each unit.", "definitions": "A level is the Fermi level at which two relaxed charges are equal in energy, whatever barrier lies between them. A vertical level keeps the atoms of its first charge, and has no attraction between electron and hole. Each method's edges are its own highest filled and lowest empty levels of the same cell with nothing added. They can be tail states, and they and the film's own traps can lie on the miscoordinated atoms that a fast quench leaves. U is the level at which a charge gains an electron less that at which it loses one. It is given only at sites where every carrier is on or beside the defect, so its mean needn't be the difference of the mean levels. A carrier counts as spread if under about half of it lies in a sphere of 15 atoms' volume. So small a cell can't hold a shallow, hydrogen-like state. A state with no unpaired electron is spin-restricted. Each method has its own state of each charge, which is the lowest that it found, except that one with a spread carrier has to be 0.7 eV lower to count, and one with a carrier trapped elsewhere 0.5 eV. Charges that weren't tried can be lower, as the film itself can trap further carriers. A bond is any contact within 0.45 Å of the covalent radii's sum that no third atom bridges at over 80°. Formation energies have the Fermi level at the method's own valence edge, and exchange atoms with solid I₂ and O₂ molecules. They leave out what the glass itself gained, where undoing the defect shows a gain. An atom's spin or share is that in its Voronoi cell.", "charges_tried": ["+1", "0", "−1"], "site": "5 of 6", "place_angstrom": [4.34, 7.11, -0.1], "bonds_of_the_O_that_was_there_in_r2scan": "Ga at 1.90, Ga at 1.93, Ga at 1.94 Å", "the_host_cells_atoms_by_number_of_bonds_in_r2scan": {"Ga": {"4": 17, "5": 22, "6": 3}, "O": {"2": 1, "3": 54, "4": 8}}, "structure_before_relaxing_made_from_the_r2scan_host": {"lattice_angstrom": [[10.882, 0.037, -0.084], [0.038, 10.499, -0.013], [-0.081, -0.012, 10.532]], "positions_angstrom": {"Ga1": [6.39, 2.27, 8.42], "Ga2": [7.03, 3.82, 4.78], "Ga3": [2.25, 4.35, 4.91], "Ga4": [0.13, 8.71, 8.74], "Ga5": [3.5, 2.39, 10.21], "Ga6": [4.71, 9.32, 2.86], "Ga7": [4.74, 5.57, 3.38], "Ga8": [6.81, 8.85, 5.44], "Ga9": [7.49, 9.39, 2.06], "Ga10": [9.65, 9.71, 4.56], "Ga11": [5.75, 0.45, 0.28], "Ga12": [3.3, 2.16, 6.96], "Ga13": [8.71, 1.4, 6.09], "Ga14": [9.72, 4.22, 1.78], "Ga15": [6.18, 3.78, 1.15], "Ga16": [8.01, 6.52, 3.33], "Ga17": [10.08, 4.19, 5.67], "Ga18": [5.25, 7.58, 8.38], "Ga19": [0.63, 6.13, 3.08], "Ga20": [3.73, 9.44, 6.24], "Ga21": [4.33, 2.37, 3.46], "Ga22": [3.18, 7.29, 1.44], "Ga23": [5.77, 1.2, 5.47], "Ga24": [9.52, 2.74, 8.77], "Ga25": [3.07, 5.84, 9.56], "Ga26": [6.02, 7.25, 0.77], "Ga27": [4.87, 4.76, 6.8], "Ga28": [2.9, 10.19, 8.76], "Ga29": [0.58, 1.2, -0.06], "Ga30": [8.49, 0.08, 9.2], "Ga31": [8.65, 1.69, 1.49], "Ga32": [2.4, 0.4, 1.94], "Ga33": [0.32, 1.85, 3.88], "Ga34": [8.45, 7.88, 9.49], "Ga35": [7.88, 5.08, 9.71], "Ga36": [0.38, 5.89, -0.16], "Ga37": [10.35, 8.97, 1.28], "Ga38": [7.83, 6.4, 6.58], "Ga39": [0.29, 7.05, 6.09], "Ga40": [1.63, 9.01, 3.83], "Ga41": [1.24, 3.59, 8.26], "Ga42": [2.48, 4.13, 1.76], "O43": [3.3, 8.77, 4.62], "O44": [4.2, 0.75, 2.54], "O45": [6.68, 0.57, 9.2], "O46": [1.09, 10.23, 9.18], "O47": [3.31, 4.25, 0.1], "O48": [1.93, 6.86, 0.17], "O49": [5.47, 10.03, 6.07], "O50": [6.59, 7.87, 9.62], "O51": [7.78, 3.4, 8.97], "O52": [6.71, 4.86, 6.34], "O53": [6.95, 1.89, 6.66], "O54": [4.81, 3.92, 2.36], "O55": [4.06, 1.87, 5.28], "O56": [8.02, 7.46, 4.92], "O57": [10.19, 2.4, 2.28], "O58": [9.59, 5.05, 0.06], "O59": [0.23, 2.86, 9.76], "O60": [0.67, 10.34, 1.18], "O61": [6.36, 7.61, 6.83], "O62": [7.96, 3.42, 1.56], "O63": [9.43, 1.32, -0.16], "O64": [10.18, 0.94, 4.99], "O65": [4.86, 3.08, 7.71], "O66": [0.5, 3.53, 4.64], "O67": [2.97, 9.03, 2.12], "O68": [3.84, 8.72, 7.99], "O69": [7.64, 7.46, 1.82], "O70": [0.21, 8.63, 5.06], "O71": [11.5, 7.93, 2.47], "O72": [10.33, 7.66, 10.18], "O73": [4.34, 5.92, 8.11], "O74": [3.88, 0.43, 10.1], "O75": [8.68, 3.15, 5.12], "O76": [9.2, 9.07, 8.25], "O77": [1.01, 7.71, 7.57], "O78": [4.12, 4.98, 5.07], "O79": [0.69, 4.83, 1.65], "O80": [2.37, 3.75, 6.66], "O81": [9.24, 1.18, 7.84], "O82": [6.21, 2.33, 4.04], "O83": [9.22, -0.9, 2.78], "O84": [6.7, 5.23, 3.6], "O85": [2.81, 5.82, 2.65], "O86": [6.5, 5.37, 0.25], "O87": [10.45, 3.56, 7.34], "O88": [1.27, 6.02, 4.84], "O89": [5.7, 9.27, 1.15], "O90": [4.94, 7.18, 2.47], "O91": [2.6, 3.2, 3.38], "O92": [2.5, 2.25, 8.68], "O93": [1.51, 0.41, 3.61], "O94": [8.66, 9.34, 0.27], "O95": [6.35, 9.35, 3.68], "O96": [9.68, 5.94, 6.08], "O97": [2.8, 0.35, 7.02], "O98": [7.14, 0.73, 1.64], "O99": [8.36, 6.29, 8.43], "O100": [9.62, 5.59, 3.08], "O101": [5.41, 2.44, 10.53], "O102": [2.17, 1.97, 0.94], "O103": [1.34, 5.28, 8.9], "O104": [8.18, 10.11, 5.59], "I105": [4.34, 7.11, -0.1]}}, "gap_in_hse06_ev": 3.75, "gap_in_r2scan_ev": 2.52, "levels": [{"charges": "+1/0", "above_valence_edge_in_hse06_ev": null, "below_conduction_edge_in_hse06_ev": null, "notes_on_hse06": ["Here there is no value, as a carrier is spread over the cell at charge 0."]}, {"charges": "0/−1", "above_valence_edge_in_hse06_ev": null, "below_conduction_edge_in_hse06_ev": null, "notes_on_hse06": ["Here there is no value, as a carrier is spread over the cell at charge 0."]}, {"charges": "+1/−1", "above_valence_edge_in_hse06_ev": 4.13, "below_conduction_edge_in_hse06_ev": -0.38, "above_valence_edge_in_r2scan_ev": 3.22, "notes_on_hse06": ["Here it lies above the conduction edge, so charge −1 is at best metastable.", "Here a carrier lies mainly on the film's atoms beyond the defect's first neighbours at charge −1, in a trap that the film has anyway or that the defect made."]}], "states_in_hse06": [{"charge": "+1", "unpaired_electrons": 0, "lowest_of_the_charges_tried_at_fermi_levels": "throughout the gap", "formation_energy_in_r2scan_ev": 2.66, "correction_included_in_hse06_ev": 0.38, "bonds_of_the_added_I": "Ga at 2.60, Ga at 2.62, Ga at 2.87, Ga at 3.03 Å", "unpaired_electrons_tried_in_either_method": [0], "starts": {"HSE06": 1, "r²SCAN": 10}, "largest_force_ev_per_angstrom": 0.018, "relaxed_positions_of_atoms_that_moved_over_0.15_angstrom": {"Ga1": [6.62, 2.3, 8.31], "Ga3": [2.48, 4.77, 4.84], "Ga5": [3.92, 2.53, 9.53], "Ga6": [4.94, 10.09, 2.71], "Ga7": [5.09, 5.71, 3.55], "Ga8": [6.66, 8.71, 5.53], "Ga9": [7.81, 9.12, 1.51], "Ga10": [9.03, 9.54, 4.08], "Ga11": [5.6, 0.44, -0.16], "Ga12": [2.22, 2.16, 6.19], "Ga13": [8.59, 1.27, 5.95], "Ga15": [6.18, 3.64, 1.25], "Ga16": [8.11, 6.63, 3.14], "Ga17": [10.25, 4.29, 5.62], "Ga18": [5.26, 7.47, 7.92], "Ga20": [3.88, 9.34, 5.73], "Ga21": [4.28, 2.74, 3.55], "Ga22": [3.02, 7.8, 3.07], "Ga23": [5.37, 1.2, 5.65], "Ga24": [9.69, 2.88, 8.53], "Ga25": [3.41, 5.64, 9.77], "Ga26": [5.81, 6.9, 0.58], "Ga27": [4.62, 4.49, 6.88], "Ga28": [2.64, 10.79, 8.17], "Ga30": [8.65, 0.15, 9.1], "Ga31": [8.81, 1.56, 1.64], "Ga32": [2.3, 0.45, 2.1], "Ga33": [0.15, 1.83, 3.94], "Ga34": [8.01, 8.03, 8.92], "Ga37": [10.9, 8.7, 1.32], "Ga38": [7.83, 6.01, 6.89], "Ga39": [-0.15, 7.09, 5.97], "Ga40": [1.06, 9.82, 5.05], "Ga41": [1.37, 3.87, 8.27], "Ga42": [2.29, 3.65, 1.52], "O43": [2.52, 8.67, 4.78], "O44": [4.11, 1.25, 2.47], "O45": [6.8, 0.58, 9.03], "O46": [0.91, 10.42, 9.07], "O47": [3.36, 3.94, -0.01], "O48": [4.07, 6.56, 0.68], "O49": [4.33, 10.62, 6.95], "O50": [6.22, 7.74, 9.51], "O51": [7.96, 3.43, 8.88], "O52": [6.61, 4.72, 6.5], "O53": [6.85, 1.88, 6.54], "O54": [4.89, 4.18, 2.42], "O55": [3.8, 2.15, 5.31], "O56": [7.77, 8.03, 4.25], "O57": [10.29, 2.55, 2.34], "O59": [0.32, 2.88, 9.62], "O61": [7.14, 7.72, 7.13], "O62": [7.96, 3.23, 1.64], "O64": [9.94, 0.66, 4.71], "O65": [4.97, 3.08, 8.09], "O66": [0.71, 2.91, 5.3], "O67": [3.34, 9.37, 2.13], "O68": [4.99, 7.95, 6.15], "O69": [7.26, 7.31, 1.61], "O70": [-0.32, 8.61, 4.95], "O71": [12.05, 7.74, 2.34], "O72": [10.87, 7.7, 10.24], "O73": [4.51, 5.77, 8.23], "O74": [3.82, 0.71, 9.69], "O76": [9.29, 9.15, 8.11], "O77": [0.72, 7.59, 7.42], "O78": [4.39, 4.87, 5.07], "O79": [0.91, 4.94, 1.51], "O80": [2.56, 4.23, 6.69], "O81": [9.26, 1.33, 7.69], "O82": [6.05, 2.43, 4.2], "O83": [9.38, -1.98, 2.4], "O84": [6.96, 5.29, 3.75], "O85": [2.63, 6.01, 3.46], "O86": [6.47, 5.13, 0.19], "O87": [10.54, 4.13, 7.43], "O88": [0.65, 5.58, 4.98], "O89": [6.0, 9.82, 1.22], "O90": [4.87, 7.46, 3.2], "O91": [2.49, 3.44, 3.36], "O92": [2.4, 2.23, 8.13], "O93": [1.48, 0.59, 3.76], "O94": [8.46, 9.22, -0.18], "O95": [5.31, 10.05, 4.55], "O96": [9.26, 5.97, 5.79], "O97": [1.68, 0.34, 6.46], "O98": [8.12, 0.19, 2.58], "O99": [8.48, 6.24, 8.63], "O100": [9.69, 5.65, 2.92], "O101": [5.61, 2.31, 10.61], "O102": [1.93, 1.92, 1.01], "O103": [1.6, 5.44, 9.25], "O104": [7.85, 10.14, 5.51], "I105": [3.23, 8.44, -1.39]}}, {"charge": "0", "unpaired_electrons": 1, "carriers": "some spread over the cell", "bonds_of_the_added_I": "Ga at 2.60, Ga at 2.63, Ga at 2.87, Ga at 3.03 Å", "atoms_with_most_spin": [{"atom": "Ga36", "spin": 0.03, "from_the_added_atom_angstrom": 4.1, "bonds": "O at 1.84, O at 1.85, O at 1.87, O at 1.93 Å"}], "unpaired_electrons_tried_in_either_method": [1], "starts": {"HSE06": 3, "r²SCAN": 25}, "largest_force_ev_per_angstrom": 0.014, "relaxed_positions_of_atoms_that_moved_over_0.15_angstrom": {"Ga1": [6.61, 2.31, 8.32], "Ga3": [2.48, 4.77, 4.84], "Ga5": [3.91, 2.53, 9.53], "Ga6": [4.94, 10.08, 2.71], "Ga7": [5.08, 5.72, 3.55], "Ga8": [6.65, 8.71, 5.52], "Ga9": [7.81, 9.12, 1.51], "Ga10": [9.02, 9.54, 4.08], "Ga11": [5.6, 0.44, -0.16], "Ga12": [2.21, 2.16, 6.19], "Ga13": [8.59, 1.28, 5.95], "Ga15": [6.16, 3.64, 1.25], "Ga16": [8.1, 6.63, 3.15], "Ga17": [10.24, 4.3, 5.62], "Ga18": [5.26, 7.47, 7.92], "Ga20": [3.87, 9.34, 5.74], "Ga21": [4.27, 2.73, 3.56], "Ga22": [3.01, 7.81, 3.07], "Ga23": [5.37, 1.2, 5.67], "Ga24": [9.69, 2.89, 8.53], "Ga25": [3.41, 5.64, 9.77], "Ga26": [5.81, 6.91, 0.59], "Ga27": [4.61, 4.49, 6.88], "Ga28": [2.63, 10.78, 8.17], "Ga30": [8.65, 0.15, 9.1], "Ga31": [8.79, 1.56, 1.64], "Ga32": [2.31, 0.45, 2.1], "Ga33": [0.15, 1.84, 3.94], "Ga34": [8.0, 8.04, 8.93], "Ga37": [10.89, 8.7, 1.32], "Ga38": [7.83, 6.01, 6.89], "Ga39": [-0.15, 7.1, 5.97], "Ga40": [1.05, 9.83, 5.05], "Ga41": [1.36, 3.88, 8.26], "Ga42": [2.29, 3.65, 1.53], "O43": [2.52, 8.68, 4.78], "O44": [4.11, 1.24, 2.47], "O45": [6.8, 0.57, 9.03], "O46": [0.9, 10.43, 9.07], "O47": [3.37, 3.93, -0.01], "O48": [4.06, 6.57, 0.68], "O49": [4.32, 10.62, 6.95], "O50": [6.21, 7.75, 9.51], "O51": [7.96, 3.43, 8.88], "O52": [6.6, 4.72, 6.5], "O53": [6.84, 1.88, 6.55], "O54": [4.87, 4.17, 2.42], "O55": [3.79, 2.14, 5.31], "O56": [7.76, 8.03, 4.24], "O57": [10.28, 2.54, 2.33], "O59": [0.31, 2.88, 9.62], "O61": [7.14, 7.73, 7.13], "O62": [7.94, 3.24, 1.65], "O64": [9.94, 0.66, 4.71], "O65": [4.96, 3.08, 8.08], "O66": [0.7, 2.91, 5.31], "O67": [3.33, 9.38, 2.13], "O68": [4.98, 7.95, 6.15], "O69": [7.27, 7.31, 1.61], "O70": [-0.33, 8.61, 4.95], "O71": [12.05, 7.75, 2.35], "O72": [10.87, 7.71, 10.24], "O73": [4.51, 5.78, 8.23], "O74": [3.81, 0.71, 9.7], "O76": [9.29, 9.15, 8.1], "O77": [0.72, 7.6, 7.41], "O78": [4.38, 4.87, 5.07], "O79": [0.92, 4.94, 1.51], "O80": [2.56, 4.23, 6.69], "O81": [9.26, 1.33, 7.69], "O82": [6.05, 2.43, 4.21], "O83": [9.38, -1.98, 2.4], "O84": [6.94, 5.29, 3.75], "O85": [2.63, 6.01, 3.46], "O86": [6.45, 5.13, 0.18], "O87": [10.54, 4.14, 7.43], "O88": [0.66, 5.59, 4.99], "O89": [6.0, 9.8, 1.21], "O90": [4.87, 7.47, 3.2], "O91": [2.48, 3.43, 3.37], "O92": [2.39, 2.23, 8.13], "O93": [1.48, 0.6, 3.76], "O94": [8.46, 9.22, -0.18], "O95": [5.3, 10.05, 4.56], "O96": [9.25, 5.98, 5.79], "O97": [1.68, 0.34, 6.46], "O98": [8.1, 0.19, 2.58], "O99": [8.48, 6.25, 8.64], "O100": [9.69, 5.66, 2.93], "O101": [5.62, 2.31, 10.59], "O102": [1.93, 1.92, 1.0], "O103": [1.6, 5.44, 9.24], "O104": [7.85, 10.14, 5.52], "I105": [3.22, 8.44, -1.39]}}, {"charge": "−1", "unpaired_electrons": 0, "carriers": "some trapped elsewhere in the film", "formation_energy_in_r2scan_ev": 9.1, "correction_included_in_hse06_ev": -0.08, "bonds_of_the_added_I": "Ga at 2.58, Ga at 2.62, Ga at 2.92, Ga at 3.04 Å", "shortest_new_or_shortened_unbridged_contacts_between_the_films_cations": ["Ga25–Ga26 at 2.47 Å"], "trapped_pairs": [{"what": "a pair of electrons", "mainly_on": [{"atom": "Ga26", "share": 0.23, "from_the_added_atom_angstrom": 3.6, "bonds": "O at 1.92, O at 1.97, O at 1.99, O at 2.25, Ga at 2.47 Å"}, {"atom": "Ga25", "share": 0.2, "from_the_added_atom_angstrom": 2.9, "bonds": "O at 1.89, O at 1.95, O at 2.05, O at 2.19, Ga at 2.47, I at 2.92 Å"}]}], "other_minima": [{"uncorrected_energy_over_this_in_hse06_ev": 0.21, "unpaired_electrons": 0}], "unpaired_electrons_tried_in_either_method": [0, 2], "starts": {"HSE06": 2, "r²SCAN": 42}, "largest_force_ev_per_angstrom": 0.037, "relaxed_positions_of_atoms_that_moved_over_0.15_angstrom": {"Ga1": [6.6, 2.34, 8.31], "Ga3": [2.49, 4.79, 4.79], "Ga5": [3.89, 2.58, 9.54], "Ga6": [4.83, 10.01, 2.66], "Ga7": [5.08, 5.63, 3.43], "Ga8": [6.61, 8.67, 5.49], "Ga9": [7.69, 9.08, 1.45], "Ga10": [8.93, 9.53, 4.04], "Ga11": [5.54, 0.41, -0.22], "Ga12": [2.21, 2.21, 6.15], "Ga13": [8.52, 1.27, 5.93], "Ga15": [6.24, 3.59, 1.2], "Ga16": [8.06, 6.64, 3.0], "Ga17": [10.22, 4.28, 5.6], "Ga18": [5.27, 7.41, 7.84], "Ga20": [3.82, 9.24, 5.72], "Ga21": [4.29, 2.65, 3.52], "Ga22": [2.88, 7.47, 2.3], "Ga23": [5.35, 1.12, 5.64], "Ga24": [9.69, 2.85, 8.5], "Ga25": [3.5, 5.76, 10.08], "Ga26": [5.65, 6.77, 0.47], "Ga27": [4.6, 4.5, 6.84], "Ga28": [2.58, 10.82, 8.15], "Ga30": [8.6, 0.15, 9.08], "Ga31": [8.78, 1.52, 1.62], "Ga32": [2.19, 0.36, 2.12], "Ga33": [0.08, 1.78, 3.95], "Ga34": [7.96, 8.02, 8.91], "Ga35": [8.08, 5.0, 9.85], "Ga36": [0.69, 5.97, 0.03], "Ga37": [10.76, 8.66, 1.31], "Ga38": [7.79, 5.96, 6.88], "Ga39": [-0.21, 7.09, 5.97], "Ga40": [1.03, 9.78, 5.12], "Ga41": [1.36, 3.87, 8.27], "Ga42": [2.24, 3.57, 1.56], "O43": [2.38, 8.59, 4.99], "O44": [4.01, 1.16, 2.46], "O45": [6.77, 0.59, 8.99], "O46": [0.86, 10.4, 9.07], "O47": [3.36, 3.92, 0.1], "O48": [2.36, 6.58, 0.74], "O49": [4.33, 10.56, 6.89], "O50": [6.18, 7.81, 9.43], "O51": [7.99, 3.44, 8.86], "O52": [6.6, 4.66, 6.45], "O53": [6.8, 1.86, 6.54], "O54": [4.93, 4.06, 2.37], "O55": [3.82, 2.12, 5.29], "O56": [7.62, 8.02, 4.13], "O58": [9.79, 5.05, 0.1], "O59": [0.3, 2.82, 9.6], "O60": [0.56, 10.28, 1.28], "O61": [7.14, 7.69, 7.06], "O62": [8.01, 3.22, 1.6], "O64": [9.8, 0.66, 4.67], "O65": [4.95, 3.1, 8.09], "O66": [0.66, 2.91, 5.24], "O67": [3.22, 9.29, 2.1], "O68": [4.99, 7.87, 6.04], "O69": [7.23, 7.25, 1.44], "O70": [-0.45, 8.64, 5.02], "O71": [11.82, 7.78, 2.49], "O72": [10.76, 7.73, 10.23], "O73": [4.52, 5.77, 8.13], "O74": [3.77, 0.74, 9.66], "O76": [9.23, 9.15, 8.08], "O77": [0.6, 7.53, 7.46], "O78": [4.39, 4.9, 5.0], "O80": [2.56, 4.18, 6.59], "O81": [9.22, 1.31, 7.66], "O82": [6.06, 2.36, 4.17], "O83": [9.24, -2.03, 2.4], "O84": [6.92, 5.29, 3.7], "O85": [2.54, 6.02, 3.44], "O86": [6.58, 5.06, 0.16], "O87": [10.55, 4.08, 7.39], "O88": [0.62, 5.58, 5.02], "O89": [5.91, 9.8, 1.18], "O90": [4.77, 7.15, 2.51], "O91": [2.54, 3.4, 3.38], "O92": [2.4, 2.26, 8.13], "O93": [1.4, 0.53, 3.78], "O94": [8.43, 9.24, -0.19], "O95": [5.23, 9.96, 4.47], "O96": [9.22, 5.95, 5.78], "O97": [1.59, 0.44, 6.48], "O98": [8.04, 0.16, 2.52], "O99": [8.44, 6.24, 8.6], "O100": [9.62, 5.6, 2.93], "O101": [5.61, 2.27, 10.58], "O102": [1.86, 1.85, 1.03], "O103": [1.7, 5.38, 9.18], "O104": [7.74, 10.13, 5.48], "I105": [3.19, 8.42, -1.62]}}]}